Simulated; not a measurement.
{"formula": "BaRh5As3", "space_group": "Cmcm", "property": "plasma frequency and Fermi velocity", "method": {"name": "r²SCAN", "program": "The DFT code and BoltzTraP2 26.3.1", "known_error": "In our tests on 28 metals, its plasma frequencies missed the measured ones by 13% in the median and were mostly too high, most of all in the magnets Fe and FeSn, at 1.7 and 2.6 times the measured."}, "notes": ["BoltzTraP2 interpolated the bands from 795 irreducible k-points. The sums over the Fermi surface are at 300 K, without spin–orbit coupling. The plasma frequency is Drude's, unscreened. All electrons are taken to have one mean free path λ, which isn't calculated. Correlations that make electrons heavier are left out."], "values": {"plasma_frequency_eV": 1.95, "rms_fermi_velocity_1e5_m_per_s": 2.42, "resistivity_times_mean_free_path_1e-16_ohm_m2": 33.8, "lowest_plasma_frequency_eV": 1.76, "highest_plasma_frequency_eV": 2.2, "resistivity_times_mean_free_path_along_best_axis_1e-16_ohm_m2": 28.7, "resistivity_times_mean_free_path_along_worst_axis_1e-16_ohm_m2": 40.6}, "structure": {"cell": {"a": 3.995, "b": 12.687, "c": 12.641}, "sites": [["Ba", "4c", 0, 0.1637, 0.25], ["Rh", "4a", 0, 0, 0], ["Rh", "8f", 0, 0.2004, 0.5683], ["Rh", "8f", 0, 0.4413, 0.1396], ["As", "4c", 0, 0.8947, 0.25], ["As", "8f", 0, 0.3838, 0.5407]], "relaxed_in": "r²SCAN", "starting_structure": "a calculated one from the Alexandria database"}, "ground_state": {"method": "r²SCAN", "program": "dft", "energy_above_hull_meV_per_atom": 14, "magnetic_order": "none"}, "notes_on_the_results": {"notes": ["The plasma frequency is 2.20 eV along a, 1.86 along c and 1.76 along b, with a root mean square of 1.95. On their own k-mesh, these sums have 0.44 states per eV and atom at the Fermi level.", "The resistivity times λ is 28.7 × 10⁻¹⁶ Ω m² along a, 34.2 along c and 40.6 along b, with a harmonic mean of 33.8."]}, "run_times": {"this_property": ["r²SCAN single point with band energies, 7 runs (18 atoms, 180 k-points): from 23 s (bands at 54 k-points) to 59 s (bands at 795 k-points) on 16 vCPUs (Intel Xeon), summing to 5.2 min.", "BoltzTraP2, band interpolation and Boltzmann transport, 4 runs (18 atoms): from 2 s (8 bands, 54 irreducible k-points) to 4 s (9 bands, 795 irreducible k-points) on 4 vCPUs (Intel Xeon), summing to 11 s.", "Together these used 83 vCPU-minutes."]}}